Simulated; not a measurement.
{"property": "XPS core-level shifts at a defect", "host": "zinc-blende GaAs", "formula": "GaAs", "space_group": "F-43m", "defect": "O on a site of As next to a vacancy of Ga", "symbol": "O_As–v_Ga(-2)", "charge": -2, "series": ["Core-level shifts of O in zinc-blende GaAs", "Core-level shifts of the host's atoms around a guest on a site of As next to a vacancy of Ga in zinc-blende GaAs"], "method": "Every value is calculated by DFT, and not measured, in the plane-wave PAW program VASP 6.6.1. The cell has 216 sites, on a lattice from r²SCAN in our DFT code, with one mean-value k-point, a cutoff of 410 eV, a finer grid for the density than usual and the PAW files As_GW, Ga_GW and O. The Ga that gets a hole has Ga_d_GW instead, whose d shell is in the valence, both with the hole and without, but not in the relaxation or the table of atoms. The start is the lowest state of this charge in an earlier search of many sites, shapes and spins, in r²SCAN and HSE06. Its relaxation is in the meta-GGA r²SCAN, as a closed shell. That state's bonds, charges and core levels are used to choose at most three atoms, within 5.5 Å of the defect. On that structure, r²SCAN, the screened hybrid HSE06 and the GGA PBEsol give each one's binding energy as the difference of two total energies (ΔSCF), without and with a whole core hole. Its electron leaves the cell, the valence electrons relax, and the atoms and the other core electrons are held. The hole has no spin, and there is no spin–orbit coupling. Such an energy holds a constant of the PAW file, so only its shift is given, from a reference in the same supercell. Our own code aligns each cell with the perfect one by its far atoms' core levels, and takes out the potential of a charged defect's images, as Kumagai and Oba's point charges (Phys. Rev. B 89, 195205) in the crystal's calculated static permittivity. Bader charges are from critic2, with the smooth valence density summed in the whole density's basins, so they can differ from all-electron ones. The warm-ups start from neutral atoms' density, which in a charged cell draws a harmless warning from VASP's mixer (BRMIX).", "definitions": "A positive shift is to a higher binding energy. It's that between two peaks of one sample, with one Fermi level, in the limit of few defects. A defect that moves the Fermi level also moves all the peaks together, which isn't counted. A charged defect's own potential is counted, with no screening by free carriers or by a nearby defect of the other sign. The initial-state part is from the Kohn–Sham core level in the ground state, and the screening part is the rest, which is negative where the electrons screen the hole better than at the reference. The final state is the one that an SCF with a closed shell reached, and there are no satellites, widths or intensities. Few atoms lie beside a dilute defect, so a shift doesn't show that its peak could be seen. A small v is a vacancy.", "lab_check": "This method missed its lab check, whose mark was a mean miss of 25%. On 36 shifts of a host's atom with one or two known bonds changed, r²SCAN's mean miss was 0.63 eV, or 56% of the measured shifts' mean size (59% in HSE06 and 52% in PBEsol). Of the 34 that were measured at 0.3 eV or more, it gave 33 the right sign and 1 almost no shift, but it gave the smaller shift of Si–H in silicon the wrong sign. All are lines of O, C, Si, Ge or As, so no metal's line was checked, and none was measured at a lone defect in a bulk crystal. They are of the same bond at a surface, at an interface or in a film, where its strain, screening and charge differ. Our shift was too large in 13 of the 14 where our defect was charged (mostly O–H), and too small in 15 of the 22 where it was neutral. On 6 shifts between two forms of a guest, mostly in heavily doped or implanted samples, r²SCAN's mean miss was 2.55 eV (89%), with every sign right. Most of that miss is from two shifts in SiO₂ between forms of opposite charge, which it made about 2.5 times too large.", "known_error": "In our tests in r²SCAN, a cell about twice as large moved 35 shifts at 16 charged defects by a mean 0.02 eV (1.5% of their mean size) and at most 0.08, and 12 shifts at 6 neutral ones by a mean 0.04 eV (6%) and at most 0.15, at a deep defect in silicon. A cutoff of 600 eV with harder PAW files for the light elements moved 20 shifts by a mean 0.01 eV (0.7%). Like atoms' core levels in the perfect cells differ by up to 0.04 eV, and mostly by under 0.01, so a shift of under 0.1 eV means little. Searching 61 defects again, with three times the random moves, found a lower state at 7 of their 183 stable charges (4%).", "notes": ["With one k-point, atoms that should be alike beside a deep defect in silicon can differ in their places and shifts, and the most shifted of them is the one given. This host's narrow gap probably gives it the same error.", "This PAW file for As freezes the shallow 3d shell that holds the hole, which can put its shifts off, above all beside O or F. "], "lines": [{"line": "O 1s", "atom": "O1", "which": "the defect's own O", "neighbours_in_r²SCAN": "3 Ga at 2.00 Å", "Bader_charge_in_r²SCAN_e": -1.16, "against": "the line of O_As(+1) in the same crystal", "note": "With the hole in the reference the far atoms feel only part of the charge that they do of a hole in the perfect crystal (73% in PBEsol). So some charge may have fallen towards that hole, or another final state may lie close by, and this shift is less sure.", "shift_eV": {"r²SCAN": -0.63, "HSE06": -0.64, "PBEsol": -0.6}, "agreement_between_methods": "The three methods agree on the sign. They span 0.04 eV, or 6% of their mean size.", "parts_in_r²SCAN_eV": {"initial_state": -0.75, "screening": 0.12}, "alignment_and_images_included_in_r²SCAN_eV": -0.54, "reference_sites_in_r²SCAN": [{"neighbours": "3 Ga at 2.02 Å", "Bader_charge_e": -1.17}]}, {"line": "Ga 2p", "atom": "Ga3", "which": "the Ga whose bonds the defect changes most, or one of several such, which is on or near a site of its own, 2.0 Å from the nearest part of the defect", "neighbours_in_r²SCAN": "1 O at 2.00 Å and 3 As at 2.47 to 2.51 Å", "Bader_charge_in_r²SCAN_e": 0.92, "against": "the line of Ga in the perfect crystal", "shift_eV": {"r²SCAN": 0.04, "HSE06": 0.07, "PBEsol": -0.01}, "agreement_between_methods": "The three methods agree that it's within 0.1 eV of zero. They span 0.08 eV.", "parts_in_r²SCAN_eV": {"initial_state": -0.16, "screening": 0.2}, "alignment_and_images_included_in_r²SCAN_eV": -0.4, "reference_sites_in_r²SCAN": [{"neighbours": "4 As at 2.45 Å", "Bader_charge_e": 0.67}]}, {"line": "As 3d", "atom": "As7", "which": "the As whose bonds the defect changes most, or one of several such, which is on or near a site of its own, 2.2 Å from the nearest part of the defect", "neighbours_in_r²SCAN": "3 Ga at 2.41 to 2.42 Å", "Bader_charge_in_r²SCAN_e": -0.53, "against": "the line of As in the perfect crystal", "shift_eV": {"r²SCAN": -1.16, "HSE06": -1.19, "PBEsol": -1.06}, "agreement_between_methods": "The three methods agree on the sign. They span 0.13 eV, or 11% of their mean size.", "parts_in_r²SCAN_eV": {"initial_state": -1.16, "screening": 0.0}, "alignment_and_images_included_in_r²SCAN_eV": -0.4, "reference_sites_in_r²SCAN": [{"neighbours": "4 Ga at 2.45 Å", "Bader_charge_e": -0.67}]}], "structure_in_r²SCAN": {"shape": "One O lies 0.58 Å from a 4-fold site of As, with 3 Ga at 2.00 Å. A 4-fold site of Ga is empty, 3.04 Å from the O.", "largest_force_eV_per_Å": 0.03, "triplet_above_the_closed_shell_at_this_structure_and_k_point_eV": 1.28, "references": {"O_As(+1)": "One O lies 0.49 Å from a 4-fold site of As, with 3 Ga at 2.02 Å."}, "primitive_cell_Å": ["2.8340 -2.8341 0.0000", "-2.8340 0.0000 -2.8340", "2.8340 2.8341 0.0000"], "supercell_matrix": [[3, 6, 3], [3, 0, 3], [3, 0, -3]], "nearest_image_Å": 17}, "run_times": ["r²SCAN relaxation in VASP, with core levels and a triplet's single point, 2 runs (215 to 216 atoms): 2,011 to 3,541 s each on 16 vCPUs (AMD EPYC).", "r²SCAN relaxation of the perfect cell in VASP, with core levels (216 atoms): 655 s on 16 vCPUs (AMD EPYC).", "r²SCAN single point in VASP, and its Bader charges in critic2, 3 runs (215 to 216 atoms): 820 to 1,089 s each on 16 vCPUs (AMD EPYC).", "r²SCAN single points without a core hole and with each, in VASP, from a semilocal warm-up, 5 runs (215 to 216 atoms): 730 to 2,643 s each on 16 vCPUs (AMD EPYC).", "HSE06 single point without a core hole, in VASP, from a semilocal warm-up, 5 runs (215 to 216 atoms): 1,531 to 3,657 s each on 16 vCPUs (AMD EPYC).", "HSE06 single point with a core hole, in VASP, from a semilocal warm-up, 6 runs (215 to 216 atoms): 1,613 to 3,436 s each on 16 vCPUs (AMD EPYC, Intel Xeon).", "PBEsol single points without a core hole and with each, in VASP, from a semilocal warm-up, 5 runs (215 to 216 atoms): 564 to 856 s each on 16 vCPUs (AMD EPYC, Intel Xeon).", "PBEsol single point without a core hole, in VASP, from a semilocal warm-up (216 atoms): 140 s on 16 vCPUs (Intel Xeon)."]}